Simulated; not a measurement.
{"formula": "EuCu2Sn2", "space_group": "C2/m", "property": "magnetic moments under pressure", "method": {"name": "r²SCAN, from cells of slightly less and more volume with the shape and atoms relaxed, at 0 K", "program": "dft", "known_error": "In our tests of r²SCAN on three strongly magnetic metals, the net moment's fall with pressure was within 12% of the measured one in two of them, but three times too small in YFe₂, and in 29 crystals whose d ln m/d ln V was 1 or more, another meta-GGA found no magnetic order in half, and typically differed by a factor of two in the rest."}, "notes": ["The values leave out spin–orbit coupling.", "The remaining notes are on the crystal's structure and ground state.", "r²SCAN puts Eu's filled 4f levels too high, which narrows the gap of a compound of divalent Eu or closes it, and its volume can be 5% too small.", "r²SCAN can choose the wrong magnetic order in a metal."], "caution": "The crystal's structure or ground state is in some doubt; see the notes after the results.", "values": {"log_moment_slope_with_log_volume": 0.04, "hydrostatic_bulk_modulus_GPa": 69.2}, "structure": {"cell": {"a": 11.139, "b": 4.3, "c": 4.76, "beta": 109.25}, "sites": [["Eu", "2a", 0, 0, 0], ["Cu", "4i", 0.2567, 0, 0.8559], ["Sn", "4i", 0.3587, 0, 0.4302]], "relaxed_in": "r²SCAN", "starting_structure": "a calculated one from the Materials Project"}, "ground_state": {"method": "r²SCAN", "program": "dft", "energy_above_hull_meV_per_atom": 0, "magnetic_order": "antiferromagnetic"}, "notes_on_the_results": {"notes": ["With 2% less and more volume (steps of 0.02 in ln V), and the shape and atoms relaxed, in the same magnetic order, the pressure changes by +1.45 and −1.31 GPa, which is a bulk modulus of 69.2 GPa. Each 1% of volume changes a by 0.38%, b by 0.32% and c by 0.28%, and the angles too.", "The integral of the spin density's size, which is 1.42 μB per atom, changes by −0.08% when squeezed and by +0.08% when stretched, so d ln m/d ln V is 0.04.", "The remaining notes are on the crystal's structure and ground state.", "Learned potentials relaxed some other structures of this formula and put them higher, and DFT didn't calculate them, so one may still be lower.", "Spin–orbit coupling takes the ground state's density of states at the Fermi level from 0.60 to 0.81 per eV per atom. So large a change may come from a sharp peak, and is then unreliable."]}, "run_times": {"this_property": ["r²SCAN relaxation in a fixed cell, 9 runs (10 atoms, 480 k-points, spin-polarised): from 27 s (2 steps) to 62 s (4 steps) on 16 vCPUs (AMD EPYC), summing to 6.8 min."]}}